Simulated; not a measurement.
{"formula": "C10H14O", "space_group": "Cmc2_1", "property": "effective masses", "method": {"name": "r²SCAN+rVV10 without spin–orbit coupling or phonons, as the bare bands' conductivity masses, averaged over each edge's carriers at 300 K", "program": "The DFT code and BoltzTraP2 26.3.1"}, "notes": ["A carrier's mass is the harmonic mean over directions.", "The distance to the next band is the least at one k-point, among the states within 0.1 eV of the edge.", "Coordinates of k are in the reciprocal axes of the conventional cell.", "The remaining notes are on the crystal's structure and ground state.", "In a crystal of molecules, the gap in r²SCAN+rVV10 was typically 35 to 45% narrower than by G₀W₀ in our tests."], "values": {"electron_mass_mₑ": 3.8, "electron_masses_by_direction_mₑ": {"along a": 2.8, "along c": 3.9, "along b": 5.5}, "electron_density_of_states_mass_mₑ": 3.9, "effective_density_of_conduction_states_at_300_K_per_cm3": 1.9e+20, "conduction_bottom_at": "zone-boundary point k = (0, 1, 0)", "distance_to_the_next_conduction_band_eV": 0.0, "hole_mass_mₑ": 3.2, "hole_masses_by_direction_mₑ": {"along a": 1.7, "along c": 3.3, "along b": 22}, "hole_density_of_states_mass_mₑ": 4.2, "effective_density_of_valence_states_at_300_K_per_cm3": 2.1e+20, "valence_top_at": "zone-boundary point k = (0, 1, 0)", "distance_to_the_next_valence_band_eV": 0.03}, "structure": {"cell": {"a": 6.776, "b": 10.485, "c": 10.329}, "sites": [["C", "4a", 0, 0.084, 0], ["C", "4a", 0, 0.1226, 0.143], ["C", "4a", 0, 0.2683, 0.1528], ["C", "4a", 0, 0.3336, 0.8788], ["C", "8b", 0.1842, 0.137, 0.9329], ["C", "8b", 0.1839, 0.3222, 0.0865], ["C", "8b", 0.1854, 0.284, 0.9423], ["H", "4a", 0, 0.0201, 0.492], ["H", "4a", 0, 0.2987, 0.2542], ["H", "8b", 0.131, 0.0841, 0.1913], ["H", "8b", 0.1823, 0.2157, 0.6321], ["H", "8b", 0.1816, 0.3993, 0.4792], ["H", "8b", 0.1887, 0.1062, 0.8317], ["H", "8b", 0.1864, 0.426, 0.0972], ["H", "8b", 0.1869, 0.1757, 0.3923], ["O", "4a", 0, 0.4046, 0.7852]], "relaxed_in": "r²SCAN+rVV10", "starting_structure": "a measured one from the Crystallography Open Database"}, "ground_state": {"method": "r²SCAN+rVV10", "program": "dft", "energy_above_hull_meV_per_atom": 91, "magnetic_order": "none"}, "notes_on_the_results": {"notes": ["The remaining notes are on the crystal's structure and ground state.", "Its volume ends 8% smaller than in the measured structure from which it began. The calculation leaves out thermal and zero-point expansion."], "on_the_method": {"known_error": "We have no test on crystals of molecules or on bands as narrow as its electrons' and holes', whose masses depend strongly on the functional, and whose real carriers often hop as small polarons."}}, "run_times": {"this_property": ["r²SCAN+rVV10 single point with band energies, 5 runs (50 atoms, 32 k-points): from 13 s (bands at 32 k-points) to 44 s (bands at 320 k-points) on 16 vCPUs (AMD EPYC), summing to 2.6 min.", "BoltzTraP2, band interpolation and Boltzmann transport (50 atoms, 4 bands, 325 irreducible k-points): 3 s on 4 vCPUs (AMD EPYC).", "Together these used 42 vCPU-minutes."]}}